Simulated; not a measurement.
{"series": "Wet etching of Si(CH₃)₂(NH₂)–NHSiH₃, with 3 further water molecules", "what_changes": "the etchant", "about": "These values are gathered from the members' own records, and the series may have further members that aren't given here. A pair of members is compared in the methods that have both. The methods disagree on it if two put it in opposite orders, each by more than any stated margin, and it's otherwise too close to tell if one is within that margin. Signs are counted likewise. A percentage is null where the mean size is within the margin. Agreement between methods doesn't show that they're right.", "quantities": [{"quantity": "the free-energy barrier at 25 °C, in kJ/mol, as the largest rise from the separate reactants, their complex or an intermediate", "methods_and_checks": ["Each cluster is a free molecule, whose name gives the bond that breaks after a dash, or as atoms 1 and 2 of its SMILES, and one step's rate isn't a film's etch rate. The functionals' values are def2-TZVPD single points by PySCF 2.15.1, in SMD water unless another continuum is named, on B3LYP-D4's structures, which a learned potential proposed, and with B3LYP-D4's vibrations. Any CCSD(T) is Psi4 1.11's DLPNO, with MP2's correction to the basis limit and ωB97M-V's solvation. The separate reactants are the cluster alone, and the etchant with its waters, each at 1 mol/L but for water, which is pure. Every method's barrier is along the path whose top is the lowest found by ωB97M-V, though it may start from a minimum beside that path, and every method's highest free energy is on that same path, which needn't be the lowest by the other methods. These calculations missed their check against measurements. ωB97M-V's barriers are 13 kJ/mol (17%) off on average for molecules in water, and order 49 of 53 clearly different pairs rightly, but its differences are about as far off as the measured ones are large. Against films' etch rates it's 27 kJ/mol (30%) off for Si, Ge and their compounds, and 44 (54%) too low for metals' oxides. It orders only 24 of 35 clear pairs of films rightly, and wrongly makes nitride faster than silica in dilute HF, and Ge slower than Si in H₂O₂.", {"for": ["OH⁻", "H₃O⁺ (hydrolysis)", "water, helped by H₃PO₄", "water, helped by NH₃", "OH⁻ with N(CH₃)₄⁺"], "about": "Water's own path also runs in such a bath, so a barrier above water's doesn't mean that this etchant slows the step."}, {"for": ["two HF", "HF with H₃O⁺", "F⁻ with NH₄⁺", "HF₂⁻ with NH₄⁺", "HF with HCl", "HF with H₃PO₄", "H₃PO₄ with H₃O⁺", "OH⁻ with N(CH₃)₄⁺"], "about": "The etchant's parts start together, and the cost of bringing them together from a dilute bath is left out."}]}, {"quantity": "the path's highest free energy above the separate reactants at 25 °C, in kJ/mol", "methods_and_checks": ["Each cluster is a free molecule, whose name gives the bond that breaks after a dash, or as atoms 1 and 2 of its SMILES, and one step's rate isn't a film's etch rate. The functionals' values are def2-TZVPD single points by PySCF 2.15.1, in SMD water unless another continuum is named, on B3LYP-D4's structures, which a learned potential proposed, and with B3LYP-D4's vibrations. Any CCSD(T) is Psi4 1.11's DLPNO, with MP2's correction to the basis limit and ωB97M-V's solvation. The separate reactants are the cluster alone, and the etchant with its waters, each at 1 mol/L but for water, which is pure. Every method's barrier is along the path whose top is the lowest found by ωB97M-V, though it may start from a minimum beside that path, and every method's highest free energy is on that same path, which needn't be the lowest by the other methods. These calculations missed their check against measurements. ωB97M-V's barriers are 13 kJ/mol (17%) off on average for molecules in water, and order 49 of 53 clearly different pairs rightly, but its differences are about as far off as the measured ones are large. Against films' etch rates it's 27 kJ/mol (30%) off for Si, Ge and their compounds, and 44 (54%) too low for metals' oxides. It orders only 24 of 35 clear pairs of films rightly, and wrongly makes nitride faster than silica in dilute HF, and Ge slower than Si in H₂O₂.", {"for": ["OH⁻", "H₃O⁺ (hydrolysis)", "water, helped by H₃PO₄", "water, helped by NH₃", "OH⁻ with N(CH₃)₄⁺"], "about": "Water's own path also runs in such a bath, so a barrier above water's doesn't mean that this etchant slows the step."}, {"for": ["two HF", "HF with H₃O⁺", "F⁻ with NH₄⁺", "HF₂⁻ with NH₄⁺", "HF with HCl", "HF with H₃PO₄", "H₃PO₄ with H₃O⁺", "OH⁻ with N(CH₃)₄⁺"], "about": "The etchant's parts start together, and the cost of bringing them together from a dilute bath is left out."}], "members": [{"member": "water", "ωB97M-V": 83.5, "PBE0-D3(BJ)": 79.5, "r²SCAN-D4": 73.9, "LC-ωPBE-D3(BJ)": 81.7, "ωB97M-V in C-PCM": 89.4}, {"member": "OH⁻", "ωB97M-V": 85.1, "PBE0-D3(BJ)": 84.2, "r²SCAN-D4": 74.4, "LC-ωPBE-D3(BJ)": 90.2, "ωB97M-V in C-PCM": 92.1}, {"member": "H₃O⁺ (hydrolysis)", "ωB97M-V": 20.5, "PBE0-D3(BJ)": 17.4, "r²SCAN-D4": 10.0, "LC-ωPBE-D3(BJ)": 20.3, "ωB97M-V in C-PCM": 23.5}, {"member": "HF", "ωB97M-V": 30.8, "PBE0-D3(BJ)": 29.6, "r²SCAN-D4": 19.2, "LC-ωPBE-D3(BJ)": 31.6, "ωB97M-V in C-PCM": 44.7}, {"member": "F⁻", "ωB97M-V": 97.5, "PBE0-D3(BJ)": 93.9, "r²SCAN-D4": 84.2, "LC-ωPBE-D3(BJ)": 102.1, "ωB97M-V in C-PCM": 98.8}, {"member": "HF₂⁻", "ωB97M-V": 75.1, "PBE0-D3(BJ)": 72.1, "r²SCAN-D4": 60.7, "LC-ωPBE-D3(BJ)": 76.9, "ωB97M-V in C-PCM": 80.8}, {"member": "two HF", "ωB97M-V": 10.6, "PBE0-D3(BJ)": 13.6, "r²SCAN-D4": 11.5, "LC-ωPBE-D3(BJ)": 11.3, "ωB97M-V in C-PCM": 22.1}, {"member": "H₂F₃⁻", "ωB97M-V": 17.8, "PBE0-D3(BJ)": 34.5, "r²SCAN-D4": 17.9, "LC-ωPBE-D3(BJ)": 26.2, "ωB97M-V in C-PCM": 40.4}, {"member": "HF with H₃O⁺", "ωB97M-V": -16.6, "PBE0-D3(BJ)": -12.0, "r²SCAN-D4": -14.9, "LC-ωPBE-D3(BJ)": -14.2, "ωB97M-V in C-PCM": -18.2}, {"member": "F⁻ with NH₄⁺", "ωB97M-V": 78.4, "PBE0-D3(BJ)": 72.5, "r²SCAN-D4": 66.9, "LC-ωPBE-D3(BJ)": 81.1, "ωB97M-V in C-PCM": 82.2}, {"member": "HF₂⁻ with NH₄⁺", "ωB97M-V": 28.0, "PBE0-D3(BJ)": 29.4, "r²SCAN-D4": 23.7, "LC-ωPBE-D3(BJ)": 25.4, "ωB97M-V in C-PCM": 41.4}, {"member": "HF with HCl", "ωB97M-V": -12.6, "PBE0-D3(BJ)": -6.0, "r²SCAN-D4": -9.0, "LC-ωPBE-D3(BJ)": -9.3, "ωB97M-V in C-PCM": -13.0}, {"member": "HF with H₃PO₄", "ωB97M-V": 3.8, "PBE0-D3(BJ)": 4.0, "r²SCAN-D4": -1.4, "LC-ωPBE-D3(BJ)": 0.8, "ωB97M-V in C-PCM": 17.3}, {"member": "H₃PO₄", "ωB97M-V": 12.4, "PBE0-D3(BJ)": 11.8, "r²SCAN-D4": 10.5, "LC-ωPBE-D3(BJ)": 9.5, "ωB97M-V in C-PCM": 20.1}, {"member": "H₂PO₄⁻", "ωB97M-V": 40.3, "PBE0-D3(BJ)": 43.1, "r²SCAN-D4": 39.0, "LC-ωPBE-D3(BJ)": 38.9, "ωB97M-V in C-PCM": 62.1}, {"member": "H₃PO₄ with H₃O⁺", "ωB97M-V": -11.4, "PBE0-D3(BJ)": -12.1, "r²SCAN-D4": -9.5, "LC-ωPBE-D3(BJ)": -12.9, "ωB97M-V in C-PCM": -0.3}, {"member": "water, helped by H₃PO₄", "ωB97M-V": 26.6, "PBE0-D3(BJ)": 16.7, "r²SCAN-D4": 16.9, "LC-ωPBE-D3(BJ)": 15.2, "ωB97M-V in C-PCM": 42.2}, {"member": "water, helped by NH₃", "ωB97M-V": 88.0, "PBE0-D3(BJ)": 84.6, "r²SCAN-D4": 79.7, "LC-ωPBE-D3(BJ)": 83.9, "ωB97M-V in C-PCM": 102.4}, {"member": "OH⁻ with N(CH₃)₄⁺", "ωB97M-V": 79.5, "PBE0-D3(BJ)": 78.2, "r²SCAN-D4": 74.0, "LC-ωPBE-D3(BJ)": 84.2, "ωB97M-V in C-PCM": 85.5}, {"member": "HO₂⁻, keeping its O–O bond", "ωB97M-V": 91.0, "PBE0-D3(BJ)": 88.8, "r²SCAN-D4": 78.0, "LC-ωPBE-D3(BJ)": 96.0, "ωB97M-V in C-PCM": 98.7}], "agreement": {"margin": 4.0, "all methods": {"on_each_member's_sign": {"agree": 18, "disagree": 0, "too_close_to_tell": 2}, "on_each_pair's_order": {"agree": 159, "disagree": 7, "too_close_to_tell": 24}}, "PBE0-D3(BJ) against ωB97M-V": {"on_each_member's_sign": {"agree": 19, "disagree": 0, "too_close_to_tell": 1}, "on_each_pair's_order": {"agree": 171, "disagree": 3, "too_close_to_tell": 16}, "mean_difference": -0.225, "mean_absolute_difference_as_percent_of_the_mean_size": 8.3, "mean_absolute_difference_in_changes_between_members_as_percent_of_their_mean_size": 12.5}, "r²SCAN-D4 against ωB97M-V": {"on_each_member's_sign": {"agree": 19, "disagree": 0, "too_close_to_tell": 1}, "on_each_pair's_order": {"agree": 170, "disagree": 0, "too_close_to_tell": 20}, "mean_difference": -6.13, "mean_absolute_difference_as_percent_of_the_mean_size": 15.3, "mean_absolute_difference_in_changes_between_members_as_percent_of_their_mean_size": 15.1}, "LC-ωPBE-D3(BJ) against ωB97M-V": {"on_each_member's_sign": {"agree": 19, "disagree": 0, "too_close_to_tell": 1}, "on_each_pair's_order": {"agree": 169, "disagree": 2, "too_close_to_tell": 19}, "mean_difference": 0.53, "mean_absolute_difference_as_percent_of_the_mean_size": 7.5, "mean_absolute_difference_in_changes_between_members_as_percent_of_their_mean_size": 10.8}, "ωB97M-V in C-PCM against ωB97M-V": {"on_each_member's_sign": {"agree": 18, "disagree": 0, "too_close_to_tell": 2}, "on_each_pair's_order": {"agree": 170, "disagree": 0, "too_close_to_tell": 20}, "mean_difference": 9.2, "mean_absolute_difference_as_percent_of_the_mean_size": 20.7, "mean_absolute_difference_in_changes_between_members_as_percent_of_their_mean_size": 17.1}}}, {"quantity": "the free energy of the whole reaction with the neutral reagent, between separate molecules with no explicit water at 25 °C, in kJ/mol", "methods_and_checks": ["Each cluster is a free molecule, whose name gives the bond that breaks after a dash, or as atoms 1 and 2 of its SMILES, and one step's rate isn't a film's etch rate. The functionals' values are def2-TZVPD single points by PySCF 2.15.1, in SMD water unless another continuum is named, on B3LYP-D4's structures, which a learned potential proposed, and with B3LYP-D4's vibrations. Any CCSD(T) is Psi4 1.11's DLPNO, with MP2's correction to the basis limit and ωB97M-V's solvation. The separate reactants are the cluster alone, and the etchant with its waters, each at 1 mol/L but for water, which is pure.", "Against eight measured equilibria, ωB97M-V's net reactions are 28 kJ/mol (109%) too favourable for the four in which HF replaces a borate's OH, and 6 (47%) off on average for the rest.", {"for": ["HF"], "about": "Against the NBS tables (Wagman et al., J. Phys. Chem. Ref. Data 11, Suppl. 2, 1982), ωB97M-V in SMD hydrates a lone HF 14 kJ/mol (43%) too weakly, and a water 4 kJ/mol (16%) too strongly, which by itself makes the side with HF too high."}], "members": [{"member": "water", "ωB97M-V": -42.0, "PBE0-D3(BJ)": -37.7, "r²SCAN-D4": -43.4, "LC-ωPBE-D3(BJ)": -37.1, "CCSD(T)": -40.1, "ωB97M-V in C-PCM": -45.1}, {"member": "HF", "ωB97M-V": -88.2, "PBE0-D3(BJ)": -82.3, "r²SCAN-D4": -91.3, "LC-ωPBE-D3(BJ)": -82.8, "CCSD(T)": -85.4, "ωB97M-V in C-PCM": -88.5}, {"member": "H₃PO₄", "note": "The form of C[Si](C)(N)OP(=O)(O)O that is used has NH₃(Si) and O(P) in place of the named form's NH₂(Si) and OH(P), since none was found that is clearly lower by ωB97M-V.", "ωB97M-V": -75.4, "PBE0-D3(BJ)": -76.5, "r²SCAN-D4": -80.1, "LC-ωPBE-D3(BJ)": -78.1, "CCSD(T)": -74.2, "ωB97M-V in C-PCM": -65.0}], "agreement": {"margin": 4.0, "all methods": {"on_each_member's_sign": {"agree": 3, "disagree": 0}, "on_each_pair's_order": {"agree": 3, "disagree": 0}}, "PBE0-D3(BJ) against ωB97M-V": {"on_each_member's_sign": {"agree": 3, "disagree": 0}, "on_each_pair's_order": {"agree": 3, "disagree": 0}, "mean_difference": 3.03, "mean_absolute_difference_as_percent_of_the_mean_size": 5.5, "mean_absolute_difference_in_changes_between_members_as_percent_of_their_mean_size": 15.2}, "r²SCAN-D4 against ωB97M-V": {"on_each_member's_sign": {"agree": 3, "disagree": 0}, "on_each_pair's_order": {"agree": 3, "disagree": 0}, "mean_difference": -3.07, "mean_absolute_difference_as_percent_of_the_mean_size": 4.5, "mean_absolute_difference_in_changes_between_members_as_percent_of_their_mean_size": 7.1}, "LC-ωPBE-D3(BJ) against ωB97M-V": {"on_each_member's_sign": {"agree": 3, "disagree": 0}, "on_each_pair's_order": {"agree": 3, "disagree": 0}, "mean_difference": 2.53, "mean_absolute_difference_as_percent_of_the_mean_size": 6.3, "mean_absolute_difference_in_changes_between_members_as_percent_of_their_mean_size": 17.5}, "CCSD(T) against ωB97M-V": {"on_each_member's_sign": {"agree": 3, "disagree": 0}, "on_each_pair's_order": {"agree": 3, "disagree": 0}, "mean_difference": 1.97, "mean_absolute_difference_as_percent_of_the_mean_size": 2.9, "mean_absolute_difference_in_changes_between_members_as_percent_of_their_mean_size": 3.5}, "ωB97M-V in C-PCM against ωB97M-V": {"on_each_member's_sign": {"agree": 3, "disagree": 0}, "on_each_pair's_order": {"agree": 3, "disagree": 0}, "mean_difference": 2.33, "mean_absolute_difference_as_percent_of_the_mean_size": 6.7, "mean_absolute_difference_in_changes_between_members_as_percent_of_their_mean_size": 29.2}}}]}